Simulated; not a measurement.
{"formula": "FeHf2F11", "space_group": "Ibam", "property": "Bader charges", "method": {"name": "r²SCAN+U (U = 2.5 eV on Fe), with Bader's analysis of the density", "program": "our DFT code", "known_error": "In our tests on over 100 crystals, our DFT code's and VASP's mean charges of an element differed by 0.01 e in the median, and by about 0.3 e at most, in perchlorates, where our DFT code's match a calculation with all the electrons."}, "notes": ["A Bader charge is not an oxidation state: in a salt it's usually smaller, and in an alloy it also counts how the atoms share the space.", "Our own script averages the atoms' charges, and gives any maximum of the density on a bond between two like atoms of a non-metal or metalloid to those atoms.", "The values leave out spin–orbit coupling.", "The remaining notes are on the crystal's structure and ground state.", "In our tests on five chlorides and bromides, the gap in r²SCAN with a U was up to 1.5 eV too narrow. We have tested no fluoride, whose gap may be several eV too narrow.", "r²SCAN+U can choose the wrong magnetic order, or give one to a crystal that really has none."], "structure": {"cell": {"a": 7.748, "b": 9.57, "c": 10.095}, "sites": [["Fe", "4a", 0, 0, 0.25], ["Hf", "8j", 0.1265, 0.3112, 0], ["F", "4d", 0.5, 0, 0], ["F", "8j", 0.1375, 0.715, 0], ["F", "16k", 0.0805, 0.1395, 0.131], ["F", "16k", 0.2372, 0.4013, 0.152]], "relaxed_in": "r²SCAN+U (U = 2.5 eV on Fe)", "starting_structure": "a calculated one from the Alexandria database"}, "values": {"mean_charges_e": {"Fe": 2.21, "Hf": 2.94, "F": -0.74}, "mean_basin_volumes_Å3": {"Fe": 7.7, "Hf": 9.7, "F": 14.1}}, "ground_state": {"method": "r²SCAN+U", "program": "our DFT code", "energy_above_hull_meV_per_atom": 102, "magnetic_order": "antiferromagnetic"}, "notes_on_the_results": {"notes": ["The basins leave out 3% of the cell, where the density is under 0.001 electrons per bohr³."]}, "run_times": {"this_property": ["Our DFT code, r²SCAN+U single point with Bader charges (56 atoms, 48 k-points, spin-polarised): 1.7 min on 16 vCPUs (AMD EPYC)."]}}